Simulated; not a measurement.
{"formula": "Al2SbAs", "space_group": "P-4m2", "property": "relaxed structure and formation energy", "method": {"name": "r²SCAN+rVV10", "program": "dft", "known_error": "On compounds with a large volume per atom in our tests, it missed measured formation enthalpies by 0.06 eV per atom and volumes by 1.7% on average."}, "notes": ["A learned potential took the relaxation's first steps, and DFT finished it. No distortion of lower symmetry was looked for, except any that an order of spins or orbitals brings, so the crystal may be unstable against one.", "The values with spin–orbit coupling rest on a further run, with no atom moved. All the others leave it out.", "The hull is built from a list of measured and predicted phases of these elements, in the same method. Most of those were relaxed by a learned potential and then loosely by DFT, which in a few left the potential's cell as it was.", "The formation energy is relative to fcc Al, rhombohedral Sb and grey As.", "Our list of phases has no other structure of this formula, so none was compared.", "Without spin–orbit coupling, a narrow gap in r²SCAN+rVV10 of a compound of Sb, Te, Hg or Tl can be too wide as well as too narrow.", "With spin–orbit coupling a gap in r²SCAN+rVV10 is usually too narrow, so it needn't be nearer the real one than the gap without."], "structure": {"cell": {"a": 4.178, "c": 5.918}, "sites": [["Al", "2g", 0, 0.5, 0.2691], ["Sb", "1a", 0, 0, 0], ["As", "1c", 0.5, 0.5, 0.5]], "relaxed_in": "r²SCAN+rVV10", "before_relaxation": {"source": "a calculated one from the Open Quantum Materials Database", "space_group": "P-4m2", "cell": {"a": 4.23, "c": 5.991}, "sites": [["Al", "2g", 0, 0.5, 0.2691], ["Sb", "1a", 0, 0, 0], ["As", "1c", 0.5, 0.5, 0.5]]}}, "values": {"formation_energy_eV_per_atom": -0.385, "energy_above_hull_meV_per_atom": 37, "cohesive_energy_eV_per_atom": 3.72, "band_gap_eV": 1.04, "gap_is_direct": true, "least_direct_gap_eV": 1.04, "density_g_per_cm3": 4.03, "volume_Å3_per_atom": 25.83, "magnetic_order": "none", "formation_energy_with_spin_orbit_eV_per_atom": -0.384, "band_gap_with_spin_orbit_eV": 0.86, "least_direct_gap_with_spin_orbit_eV": 0.86, "dimensions_of_bonding": 3, "is_polar": false, "nearest_neighbours_Å": {"Al–As": 2.5, "Al–Sb": 2.63}, "neighbours": {"Al": "2 As at 2.50 Å and 2 Sb at 2.63 Å", "Sb": "4 Al at 2.63 Å [tetrahedron, angles 105 to 112°]", "As": "4 Al at 2.50 Å [AsAl₄ tetrahedron, angles 107 to 114°]"}, "lowest_mixture_of_other_formulas": [{"formula": "AlAs", "space_group": "F-43m", "share_of_atoms": 0.5, "formation_energy_eV_per_atom": -0.608, "structure_is_from": "the Materials Project"}, {"formula": "AlSb", "space_group": "F-43m", "share_of_atoms": 0.5, "formation_energy_eV_per_atom": -0.238, "structure_is_from": "the Materials Project"}], "energy_above_that_mixture_meV_per_atom": 37}, "notes_on_the_results": {"notes": ["No moments survive from a start with parallel spins.", "The band gap is direct, at Γ."]}, "run_times": {"relaxation_and_ground_state": ["The learned potential PET-MAD, first guess at the structure, which DFT may not use (4 atoms): 13 s on 4 vCPUs (AMD EPYC).", "r²SCAN+rVV10 single point, 3 runs (4 atoms): from 4 s (64 k-points) to 17 s (392 k-points) on 4 vCPUs, summing to 36 s.", "r²SCAN+rVV10 relaxation (4 atoms, 96 k-points, 5 steps): 20 s on 4 vCPUs (AMD EPYC).", "r²SCAN+rVV10 single point with band energies, 2 runs (4 atoms, 96 k-points): 6 s (bands at 14 k-points) and 8 s (bands at 78 k-points) on 4 vCPUs (AMD EPYC).", "r²SCAN+rVV10+SOC single point with band energies (4 atoms, 64 k-points, bands at 10 k-points): 13 s on 4 vCPUs (AMD EPYC).", "r²SCAN+rVV10+SOC single point with band energies (4 atoms, 64 k-points, with a search for the band edges): 12 s on 16 vCPUs (AMD EPYC).", "Together these used 9.6 vCPU-minutes."]}}